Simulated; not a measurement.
{"formula": "K2Se2", "space_group": "P-62m", "property": "refractive index and optical absorption", "method": {"name": "r²SCAN+rVV10 by independent particles, moved to HSE06's gap, without excitons, local fields, phonons or spin–orbit coupling", "program": "dft", "known_error": "In our tests on 54 crystals with direct gaps over 1.2 eV, it missed the refractive index measured below the gap by 3% on average, while Abbe numbers were about a quarter too high, and absorption near the edge was often only half the measured."}, "notes": ["Local fields, which are strong in a molecule or a molecular ion, would lower the index most along its bonds, and can halve the birefringence.", "The onsets share the error of HSE06's gap. In our tests on 150 semiconductors to which it gave 1 to 4 eV, HSE06 missed the measured gap by 0.3 eV on average, and was up to about 1 eV too narrow in ionic ones."], "caution": "Some of these results are doubtful; see the notes after them.", "structure": {"cell": {"a": 8.842, "c": 5.995}, "sites": [["K", "3f", 0.3146, 0, 0], ["K", "3g", 0.6489, 0, 0.5], ["Se", "2e", 0, 0, 0.2994], ["Se", "4h", "1/3", "2/3", 0.2019]], "relaxed_in": "r²SCAN+rVV10", "starting_structure": "a calculated one from the Materials Project"}, "values": {"refractive_index_at_long_wavelengths": 1.91, "electronic_permittivity": 3.65, "refractive_index_at_589_nm": 2.0, "refractive_index_at_589_nm_by_polarisation": {"across c": 1.82, "along c": 2.31}, "birefringence_at_long_wavelengths": 0.408, "birefringence_at_589_nm": 0.482, "abbe_number": null, "onset_of_direct_absorption_at_1_per_μm_eV": 4.04, "onset_above_band_gap_eV": 2.36, "onset_of_direct_absorption_at_10_per_μm_eV": 4.43, "direct_absorption_at_589_nm_per_μm": 0, "efficiency_of_an_ideal_solar_cell_0.5_μm_thick_by_direct_absorption_percent": 4.8}, "ground_state": {"method": "r²SCAN+rVV10", "program": "dft", "energy_above_hull_meV_per_atom": 0, "magnetic_order": "none"}, "notes_on_the_results": {"notes": ["Every transition is moved up by 0.70 eV, which makes the least direct gap 2.23 eV, as in HSE06. The band gap in HSE06 is 1.68 eV, and without phonons nothing is absorbed between the two.", "The transition across r²SCAN+rVV10's least direct gap, at A, is weak: its Kane energy 2|p|²/m is 0.11 eV, as a mean over polarisations (0.17 across c and 0.00 along c). That is summed over the 2 transitions within about 0.03 eV of the lowest. The first transition at that point whose mean Kane energy is 1 eV or more lies 2.18 eV higher.", "Direct absorption that is under 1 per μm, but can still matter in a thick piece, begins at the least direct gap of 2.23 eV.", "Some polarisation reaches 1 per μm at 2.33 eV, but from 2.38 to 4.01 eV none does, and only at 4.05 eV do they all. By axis, it is first reached at 2.33 eV across c and 4.05 eV along c. In between, the strongest absorption falls back to 0.38 per μm, at 3.54 eV.", "Up to 9 eV, the mean ε₂, smoothed, has peaks of 7.7 at 4.7 eV and 6.1 at 7.5 eV.", "The mean index rises by 0.0605 from 656 to 486 nm, for an Abbe number of 16.5, which doesn't count, since the crystal absorbs at or near those wavelengths.", "Sunlight (AM1.5G) offers 23.2 mA/cm² above the band gap of 1.68 eV, of which a film 500 nm thick on a mirror, with no reflection at its front, absorbs 3.9 by direct transitions. With only the radiative loss of a perfect absorber with that gap, a film's efficiency would be 4.8%. With so indirect a gap a real film also absorbs with a phonon's help, as silicon does, and could be far more efficient.", "Spin–orbit coupling, which is left out, narrows the least direct gap by 0.11 eV, and may move the onsets by as much.", "A weaker band lies below the main absorption, and the onset at 1 per μm may be either's.", "The remaining notes are on the crystal's structure and ground state.", "At its size, the gap in r²SCAN+rVV10 is typically 20 to 40% too narrow, by our tests, and can be under half the real one."]}, "run_times": {"this_property": ["HSE06 single point with band energies (12 atoms, 45 k-points, bands at 4 k-points): 45 s on 16 vCPUs (AMD EPYC).", "r²SCAN+rVV10 single point with independent-particle optics, 2 runs (12 atoms, 80 k-points): 38 s (1 k-point for the optics, 25 empty bands) and 11 min (70 empty bands) on 4 vCPUs (AMD EPYC).", "Together these used 59 vCPU-minutes."]}}